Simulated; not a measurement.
{"formula": "ScIn2AlO6", "space_group": "R3", "property": "band gap under pressure", "method": {"name": "r²SCAN, from cells of slightly less and more volume with the shape and atoms relaxed, at 0 K", "program": "dft", "known_error": "In our tests of r²SCAN on nine mostly stiff crystals without moments, the gap's dE/d ln V was on average 1.0 eV from the measured one and its dE/dP 7 meV per GPa, though a soft crystal's error per GPa can be many times that."}, "notes": ["The remaining notes are on the crystal's structure and ground state.", "The gap in r²SCAN is typically 20 to 30% too narrow, by our tests."], "values": {"gap_slope_with_pressure_meV_per_GPa": 27.0, "gap_slope_with_log_volume_eV": -5.04, "least_direct_gap_slope_with_log_volume_eV": -5.04, "hydrostatic_bulk_modulus_GPa": 186}, "structure": {"cell": {"a": 5.272, "c": 13.995}, "sites": [["Sc", "3a", 0, 0, 0], ["In", "3a", 0, 0, 0.2148], ["In", "3a", 0, 0, 0.7201], ["Al", "3a", 0, 0, 0.5057], ["O", "9b", 0.0264, 0.7275, 0.5977], ["O", "9b", 0.0462, 0.3337, 0.1044]], "relaxed_in": "r²SCAN", "starting_structure": "a calculated one from the Alexandria database"}, "ground_state": {"method": "r²SCAN", "program": "dft", "energy_above_hull_meV_per_atom": 64, "band_gap_eV": 3.27, "magnetic_order": "none"}, "notes_on_the_results": {"notes": ["With 2% less and more volume (steps of 0.02 in ln V), and the shape and atoms relaxed, the pressure changes by +3.87 and −3.58 GPa, which is a bulk modulus of 186 GPa. Each 1% of volume changes a by 0.26% and c by 0.47%.", "The r²SCAN gap changes by +99 meV when squeezed and by −103 meV when stretched, so dE/d ln V is −5.04 eV and dE/dP is 27.0 meV per GPa.", "The gap stays direct, so the least direct gap has nearly the same slope."]}, "run_times": {"this_property": ["r²SCAN relaxation in a fixed cell, 5 runs (10 atoms, 7×7×7 k-mesh): from 9 s (2 steps) to 15 s (5 steps) on 16 vCPUs (AMD EPYC), summing to 57 s.", "r²SCAN single point with band energies, 3 runs (10 atoms, 98 k-points, bands at 50 k-points): 10 to 11 s each on 4 vCPUs (AMD EPYC), summing to 32 s.", "Together these used 17 vCPU-minutes."]}}